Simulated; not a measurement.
{"formula": "Bi2Si2O7", "space_group": "C2/m", "property": "vacancy", "of": {"defect": "Si vacancy", "charge": 0}, "method": {"name": "r²SCAN supercell, relaxed in a fixed cell", "program": "dft", "known_error": "In 25 pure metals the vacancy's energy was 0.3 eV from the measured one on average and up to 1.1 eV off, and five vacancies other than O's in compounds with a gap were 0.2 to 1.1 eV too low; no alloy or metallic compound was checked, and of magnetic compounds only two oxides, whose O vacancies were 0.3 and 0.9 eV too high."}, "notes": ["Only the neutral defect was calculated, though in a crystal with a gap a charged one may cost less.", "The values leave out spin–orbit coupling.", "The remaining notes are on the crystal's structure and ground state.", "With spin–orbit coupling a gap in r²SCAN is usually too narrow, so it needn't be nearer the real one than the gap without."], "structure": {"cell": {"a": 7.093, "b": 9.271, "c": 4.714, "beta": 99.98}, "sites": [["Bi", "4g", 0, 0.306, 0], ["Si", "4i", 0.2185, 0, 0.4285], ["O", "2c", 0, 0, 0.5], ["O", "4i", 0.3692, 0, 0.7355], ["O", "8j", 0.2503, 0.1455, 0.251]], "relaxed_in": "r²SCAN", "starting_structure": "a calculated one, made by putting other elements into a structure from the Materials Project or the Crystallography Open Database and relaxing it with the learned potential PET-OMat"}, "values": {"formation_energy_with_its_atom_put_in_its_element_eV": null, "element_as": null, "change_of_net_moment_muB": null}, "ground_state": {"method": "r²SCAN", "program": "dft", "energy_above_hull_meV_per_atom": 53, "magnetic_order": "none"}, "notes_on_the_results": {"notes": ["Its energy isn't settled. Of the 47 atoms over 5.0 Å away, it moves 3 by more than the 0.5 Å that is allowed. The largest such move is O's 0.74 Å, so the supercell may be too small for it, or the crystal unstable. The crystal itself has a lower form, into which the defect lets it relax. With the atom put back, the supercell of 88 atoms relaxes to 6 meV per atom under the crystal, or 0.51 eV in all. There O has moved furthest, by 0.39 Å, and to within 0.1 Å the space group is C2/c. In a supercell of 88 atoms that repeats every 10.8 Å, the calculation gave 11.66 eV for the vacancy, against Si (space group Fd-3m). The vacancy is set against the supercell relaxed without it, which lies 0.51 eV under the undistorted crystal. The cell's net moment changed by 2.00 μB. A lone vacancy's energy in this crystal may be very different, so nothing here counts as a value. A learned potential (PET-OMat) gave DFT its first guess. Six further starting structures for DFT had a new bond or two between the vacancy's anions. One of those gave the lowest form. Its lead over the other forms may include the crystal's own gain.", "The remaining notes are on the crystal's structure and ground state.", "Without spin–orbit coupling, a wide gap in r²SCAN of an oxide of Bi is typically within about 10% of the measured edge of absorption."]}, "run_times": {"this_property": ["The learned potential PET-OMat, relaxations of a supercell with a vacancy (87 atoms, 1 defect position): 3.6 min on 16 vCPUs (AMD EPYC).", "r²SCAN relaxation in a fixed cell, 12 runs (4 k-points): from 51 s (87 atoms, 11 steps) to 5.0 min (87 atoms, 20 steps) on 16 vCPUs (Intel Xeon), summing to 31 min.", "r²SCAN single point, 23 runs: from 31 s to 4.0 min (both of those: 87 atoms, 4 k-points, spin-polarised) on 16 vCPUs (Intel Xeon), summing to 34 min.", "r²SCAN single point, 2 runs (11 atoms): 11 s (32 k-points) and 18 s (128 k-points) on 4 vCPUs (Intel Xeon).", "Together these used 18 vCPU-hours.", "Its runs, timed or not, include those on the perfect crystal, but not any shared ones behind its element's energy."]}}